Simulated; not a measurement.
{"formula": "BaBi2", "space_group": "C2/m", "property": "Bader charges", "method": {"name": "r²SCAN+rVV10, with Bader's analysis of the density", "program": "our DFT code", "known_error": "In our tests on over 100 crystals, our DFT code's and VASP's mean charges of an element differed by 0.01 e in the median, and by about 0.3 e at most, in perchlorates, where our DFT code's match a calculation with all the electrons."}, "notes": ["A Bader charge is not an oxidation state: in a salt it's usually smaller, and in an alloy it also counts how the atoms share the space.", "Our own script averages the atoms' charges, and gives any maximum of the density on a bond between two like atoms of a non-metal or metalloid to those atoms.", "Electrons between the atoms, as in an electride, count as an atom's unless the density has a maximum there.", "The values leave out spin–orbit coupling."], "structure": {"cell": {"a": 12.863, "b": 5.207, "c": 7.101, "beta": 99.48}, "sites": [["Ba", "4i", 0.1277, 0, 0.3109], ["Bi", "4i", 0.1986, 0, 0.8484], ["Bi", "4i", 0.4302, 0, 0.2998]], "relaxed_in": "r²SCAN+rVV10", "starting_structure": "a calculated one from the Open Quantum Materials Database"}, "values": {"mean_charges_e": {"Ba": 1.26, "Bi": -0.63}, "mean_basin_volumes_Å3": {"Ba": 31.1, "Bi": 43.1}}, "ground_state": {"method": "r²SCAN+rVV10", "program": "our DFT code", "energy_above_hull_meV_per_atom": 87, "magnetic_order": "none"}, "notes_on_the_results": {"notes": ["The remaining notes are on the crystal's structure and ground state.", "The crystal lies 87 meV per atom above another structure of this formula, one built by analogy with a form of BaSb₂, in space group P2_1/m."]}, "run_times": {"this_property": ["Our DFT code, r²SCAN+rVV10 single point with Bader charges (6 atoms, 392 k-points): 16 s on 16 vCPUs (Intel Xeon)."]}}